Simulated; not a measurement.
{"formula": "La12Co6Te", "space_group": "Im-3", "property": "relaxed structure and formation energy", "method": {"name": "r²SCAN", "program": "dft", "known_error": "On magnetic metals in our tests, it missed measured formation enthalpies by 0.08 eV per atom and volumes by 2% on average. Its competing phases and elements may have used any of our builds. Put on one zero, their energies agreed within 0.13 meV per atom in nine of ten, but about one magnetic run in fifty ended in another state."}, "notes": ["A learned potential took the relaxation's first steps, and DFT finished it. No distortion of lower symmetry was looked for, except any that an order of spins or orbitals brings, so the crystal may be unstable against one.", "The values with spin–orbit coupling rest on a further run, with no atom moved and the spins started along c. All the others leave it out.", "The hull is built from a list of measured and predicted phases of these elements, in the same method. Most of those were relaxed by a learned potential and then loosely by DFT, which in a few left the potential's cell as it was.", "In our tests the cohesive energies of 22 transition metals missed by 0.4 eV per atom on average, and a compound carries its elements' errors in proportion.", "The states at the Fermi level are averaged over about 0.1 eV.", "Our list of phases has no other structure of this formula, so none was compared.", "r²SCAN can give a metal moments that are too large, or that the real one lacks, and can choose the wrong order."], "caution": "Some of these results are doubtful; see the notes after them.", "values": {"formation_energy_eV_per_atom": -0.167, "energy_above_hull_meV_per_atom": 82, "cohesive_energy_eV_per_atom": 4.26, "band_gap_eV": 0.0, "states_at_fermi_level_per_eV_per_atom": 0.74, "unenhanced_sommerfeld_coefficient_mJ_per_K2_per_mol_of_atoms": 1.76, "density_g_per_cm3": 6.61, "volume_Å3_per_atom": 28.41, "magnetic_order": "ferrimagnetic", "kind_of_order_is_decided_in_this_method": true, "net_moment_μB_per_formula_unit": 0.61, "formation_energy_with_spin_orbit_eV_per_atom": -0.168, "band_gap_with_spin_orbit_eV": 0.0, "states_at_fermi_level_with_spin_orbit_per_eV_per_atom": 0.74, "dimensions_of_bonding": 3, "is_polar": false, "nearest_neighbours_Å": {"Co–Co": 2.26, "La–Co": 2.76, "La–Te": 3.79}, "neighbours": {"La": "3 Co (1 at 2.76 and 2 at 2.98 Å), 10 La at 3.67 to 4.00 Å and 1 Te at 3.79 Å [1 more Co at 3.77 Å]", "Co": "1 Co at 2.26 Å and 6 La (2 at 2.76 and 4 at 2.98 Å)", "Te": "12 La at 3.79 Å [TeLa₁₂ icosahedron]"}, "lowest_mixture_of_other_formulas": [{"formula": "LaCo", "space_group": "P6_3/mmc", "share_of_atoms": 0.386, "formation_energy_eV_per_atom": -0.07, "structure_is_from": "our own calculations"}, {"formula": "La4Co", "space_group": "I4_1/amd", "share_of_atoms": 0.351, "formation_energy_eV_per_atom": -0.05, "structure_is_from": "Alexandria"}, {"formula": "La3CoTe", "space_group": "Pnma", "share_of_atoms": 0.263, "formation_energy_eV_per_atom": -0.779, "structure_is_by_analogy": true}], "energy_above_that_mixture_meV_per_atom": 82}, "structure": {"cell": {"a": 10.259}, "sites": [["La", "24g", 0, 0.1949, 0.3143], ["Co", "12e", 0.1103, 0, 0.5], ["Te", "2a", 0, 0, 0]], "relaxed_in": "r²SCAN", "before_relaxation": {"source": "a calculated one from the Alexandria database", "space_group": "Im-3", "cell": {"a": 10.172}, "sites": [["La", "24g", 0, 0.1865, 0.3164], ["Co", "12e", 0.1288, 0, 0.5], ["Te", "2a", 0, 0, 0]]}}, "notes_on_the_results": {"notes": ["The formation energy is relative to double hcp La, ferromagnetic fcc Co (lower in r²SCAN than its usual form) and trigonal Te.", "The relaxed crystal is itself among the listed phases, one from Alexandria.", "A non-collinear magnetic order, of which none was calculated, is likely to be lower.", "In its magnetic order, a distortion strains the crystal by up to 0.3% and shifts atoms by up to 0.01 Å, which is averaged out in the structure that is given."]}, "run_times": {"relaxation_and_ground_state": ["The learned potential PET-OMat, first guess at the structure, which DFT may not use (19 atoms): 8 s on 4 vCPUs (AMD EPYC).", "r²SCAN single point, 2 runs (19 atoms): 24 s (5×5×5 k-mesh, light settings) and 27 s (3×3×3 k-mesh, spin-polarised) on 4 vCPUs (Intel Xeon).", "r²SCAN single point, 13 runs (spin-polarised): from 12 s (19 atoms, 5×5×5 k-mesh, light settings) to 3.9 min (38 atoms, 64 k-points, light settings) on 16 vCPUs, summing to 13 min.", "r²SCAN relaxation, 2 runs (19 atoms, spin-polarised): 39 s (5×5×5 k-mesh, 6 steps) and 2.0 min (6×6×6 k-mesh, 5 steps) on 16 vCPUs (AMD EPYC).", "r²SCAN single point, 3 runs (19 atoms, 5×5×5 k-mesh, spin-polarised, light settings): 2.3 to 4.0 min each on 16 vCPUs (AMD EPYC), summing to 8.8 min.", "r²SCAN single point with band energies (19 atoms, 6×6×6 k-mesh, bands at 107 k-points, spin-polarised): 2.2 min on 16 vCPUs (AMD EPYC).", "r²SCAN single point with density of states (19 atoms, 32 k-points, 256-point k-mesh for the density of states, spin-polarised): 45 s on 16 vCPUs (AMD EPYC).", "r²SCAN+SOC single point with density of states (19 atoms, 32 k-points, 256-point k-mesh for the density of states): 2.7 min on 16 vCPUs (AMD EPYC).", "Together these used 8.1 vCPU-hours."]}}